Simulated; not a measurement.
{"formula": "RuIn3", "space_group": "P4_2/mnm", "property": "infrared spectrum", "method": {"name": "r²SCAN, from the harmonic vibrations at Γ and the Born charges", "program": "dft", "known_error": "In our tests of r²SCAN on 200 measured infrared and Raman lines of 41 crystals, half of the frequencies were within 1.6% and nine in ten within 7%, soft ones worst, but no intensity was compared with a measurement."}, "notes": ["By symmetry, the optical modes are 3A1g + 2B1g + 3B2g + 4Eg, seen in Raman spectra alone; 3A2u + 8Eu, seen in infrared spectra alone; and 2A1u + 2A2g + 4B1u + 2B2u, seen in neither.", "The lines are at their harmonic, transverse frequencies. Stability away from Γ wasn't calculated. Only some are described one by one, mostly the strongest. Intensities are areas, averaged over directions and for a mole of the formula as it's written. A relative one has the largest as 100, and is null where symmetry forbids the line. Brackets give the direction of the field that is absorbed. Only the main shares of the kinetic energy are given.", "The remaining notes are on the crystal's structure and ground state.", "In an intermetallic compound, boride, carbide or silicide of a transition metal, the gap in r²SCAN can be too wide as well as too narrow."], "caution": "Some of these results are doubtful; see the notes after them.", "structure": {"cell": {"a": 7.022, "c": 7.298}, "sites": [["Ru", "4f", 0.156, 0.156, 0], ["In", "4c", 0, 0.5, 0], ["In", "8j", 0.3448, 0.3448, 0.2636]], "relaxed_in": "r²SCAN", "starting_structure": "a calculated one from the Materials Project"}, "values": {"infrared_active_lines": 11, "strongest_line_cm-1": 246, "its_intensity_km_per_mol": 538, "total_intensity_km_per_mol": 2112, "highest_polar_longitudinal_frequency_cm-1": 266, "lines": [{"frequency_cm-1": 48, "symmetry": "B2u", "relative_intensity": null, "raman_active": false, "kinetic_energy": "In 100%"}, {"frequency_cm-1": 81, "symmetry": "A2u (∥ c)", "relative_intensity": 21, "raman_active": false, "kinetic_energy": "In 89%"}, {"frequency_cm-1": 117, "symmetry": "Eu (⊥ c)", "relative_intensity": 7, "raman_active": false, "kinetic_energy": "In 79%, Ru 21%"}, {"frequency_cm-1": 119, "symmetry": "A2u (∥ c)", "relative_intensity": 10, "raman_active": false, "kinetic_energy": "In 84%, Ru 16%"}, {"frequency_cm-1": 122, "symmetry": "Eu (⊥ c)", "relative_intensity": 16, "raman_active": false, "kinetic_energy": "In 91%"}, {"frequency_cm-1": 150, "symmetry": "Eu (⊥ c)", "relative_intensity": 29, "raman_active": false, "kinetic_energy": "In 74%, Ru 26%"}, {"frequency_cm-1": 172, "symmetry": "Eu (⊥ c)", "relative_intensity": 62, "raman_active": false, "kinetic_energy": "In 74%, Ru 26%"}, {"frequency_cm-1": 211, "symmetry": "Eu (⊥ c)", "relative_intensity": 55, "raman_active": false, "kinetic_energy": "In 66%, Ru 34%"}, {"frequency_cm-1": 222, "symmetry": "A2u (∥ c)", "relative_intensity": 91, "raman_active": false, "kinetic_energy": "Ru 50%, In 50%"}, {"frequency_cm-1": 246, "symmetry": "Eu (⊥ c)", "relative_intensity": 100, "raman_active": false, "kinetic_energy": "Ru 55%, In 45%"}], "all_absorbing_lines_cm-1": [56, 81, 86, 117, 119, 122, 150, 172, 211, 222, 246], "their_relative_intensities": [2, 21, 1, 7, 10, 16, 29, 62, 55, 91, 100]}, "ground_state": {"method": "r²SCAN", "program": "dft", "energy_above_hull_meV_per_atom": 0, "magnetic_order": "none"}, "notes_on_the_results": {"notes": ["The second strongest line, at 222 cm⁻¹, is 91% as strong as the strongest, so a small error could make them change places.", "The Born charges, as means over directions and each element's atoms, are −7.32 for Ru and 2.44 for In.", "The remaining notes are on the crystal's structure and ground state.", "The crystal's relaxation began in space group P-4n2 with 16 atoms in the primitive cell, and ended within 0.03 Å of the higher symmetry of space group P4_2/mnm."]}, "run_times": {"this_property": ["r²SCAN DFPT Γ-point phonons, permittivity and Born charges with their ground state (16 atoms, 108 k-points, 800-point k-mesh for the field's response in a reduced basis): 33 min on 16 vCPUs (Intel Xeon)."]}}